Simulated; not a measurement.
{"formula": "BS", "space_group": "R-3m", "property": "point defect", "of": {"defect": "P on S's site"}, "method": {"name": "DD-RSH-CAM supercell at one k-point, with the atoms held where r²SCAN+rVV10 left them after a search in PBEsol, and corrected for its size", "program": "VASP 6.6.1, with our DFT code for the band gap and the permittivities, and pydefect 0.10.1 for the correction", "known_error": "Four deep acceptors' levels were 0.4 to 1.2 eV deeper than measured."}, "notes": ["Charges from +1 to −1 were calculated, in a supercell of 64 atoms whose images lie 9.8 Å apart. There, at one mean-value k-point, away from Γ, VASP relaxed eight defect structures with PBEsol, and then, with r²SCAN+rVV10, the best at each charge that the defect held. A relaxation stops, often at its first step in the second functional, once it is predicted to gain under 4 meV more in the first or 8 meV in the second, and that gain is counted. One that runs out of steps may have up to 50 meV left. The size correction (after Kumagai and Oba) uses a static permittivity of 4.0 to 7.6 by axis.", "Only the nearest neighbours are listed, so longer bonds may be left out.", "The remaining notes are on the crystal's structure and ground state.", "The gap in r²SCAN+rVV10 is typically 20 to 30% too narrow, by our tests."], "caution": "Some of these results are doubtful; see the notes after them.", "values": {"host_band_gap_eV": 3.33, "stable_charges": [0, -1], "transition_levels": [{"charges": "0/-1", "above_valence_band_eV": 1.06, "below_conduction_band_eV": 2.27}]}, "structure": {"cell": {"a": 3.05, "c": 20.446}, "sites": [["B", "6c", 0, 0, 0.0415], ["S", "6c", 0, 0, 0.251]], "relaxed_in": "r²SCAN+rVV10", "starting_structure": "a calculated one from the Open Quantum Materials Database"}, "ground_state": {"method": "r²SCAN+rVV10", "program": "our DFT code", "energy_above_hull_meV_per_atom": 0, "magnetic_order": "none"}, "notes_on_the_results": {"notes": ["VASP then ran DD-RSH-CAM on two of the defect's structures and on the perfect cell, with the atoms held. Those are the states that were stable in r²SCAN or might become so, and the hybrid hasn't tested any other charge. The valence-band top is the perfect cell's highest level, moved by r²SCAN's step from its k-point to the true top, and the gap of 3.3 eV is DD-RSH-CAM's by our DFT code. DD-RSH-CAM's share of exact exchange falls from 100% at short range to 17% at long range, which is the inverse of the crystal's electronic permittivity, and is half way between at 0.3 Å.", "As the Fermi level rises through the gap, the defect's charge goes from 0 to −1. (0/−1) lies 1.06 eV above the valence-band top and 2.27 eV below the conduction-band bottom. No positive state was found to be stable in the gap.", "Counting from the valence-band top, the study from r²SCAN+rVV10's energies, in HSE06's gap of 3.0 eV, has (0/−1) at 0.91 eV. That puts (0/−1) 2.04 eV below HSE06's conduction-band bottom.", "At a charge of −1, it has 3 B at 1.96 Å, where S had 3 B at 1.95 Å. At a charge of 0, with one unpaired electron and 42% of the atoms' spin on one P, it has 3 B at 1.94 Å, where S had 3 B at 1.95 Å.", "At a charge of 0, DD-RSH-CAM leaves a force of 0.8 eV/Å, net of any in the perfect cell, on an atom, so that state might gain up to some tenths of an eV by relaxing."]}, "run_times": {"this_property": ["Our DFT code, r²SCAN DFPT permittivity and Born charges with their ground state (4 atoms, 200 k-points, further k-points of its own for the field's response): 9 s on 4 vCPUs (Intel Xeon 6975P-C).", "Our DFT code, RPA@r²SCAN dielectric matrix at one q-point with its ground state (4 atoms, 16 k-points, 493 empty bands, 150 eV screening cutoff): 3 s on 4 vCPUs (AMD EPYC).", "Our DFT code, DD-RSH-CAM single point (4 atoms, 200 k-points): 7 s on 16 vCPUs (AMD EPYC).", "Our DFT code, DD-RSH-CAM's screened stand-in single point with band energies (4 atoms, 200 k-points, bands at 3 k-points): 14 s on 16 vCPUs (AMD EPYC).", "Our DFT code, r²SCAN single point, 2 runs (4 atoms): 2 s (200 k-points) and 3 s (722 k-points) on 4 vCPUs (Intel Xeon 6975P-C).", "Our DFT code, r²SCAN single point with band energies, 3 runs (4 atoms): from 5 s (200 k-points, bands at 34 k-points) to 12 s (200 k-points, bands at 105 k-points) on 4 vCPUs, summing to 22 s.", "Our DFT code, HSE06 single point with band energies (4 atoms, 200 k-points, bands at 3 k-points): 14 s on 16 vCPUs (AMD EPYC).", "Our DFT code, r²SCAN DFPT Γ-point phonons, permittivity and Born charges with their ground state (4 atoms, 200 k-points, further k-points of its own for the field's response): 16 s on 4 vCPUs (AMD EPYC).", "pydefect, finite-size charge corrections, 8 runs: 1 to 3 s each on 4 vCPUs (AMD EPYC), summing to 17 s.", "Its runs, timed or not, include those on the perfect crystal, and the semilocal search for the defect's structures."]}}